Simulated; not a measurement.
{"formula": "Pd4Au3Zn", "space_group": "I4/mmm", "property": "orbital make-up of the electronic states", "method": {"name": "r²SCAN, with Löwdin's projections of the states", "program": "our DFT code", "known_error": "In our tests on 61 crystals, our DFT code and VASP agreed within 0.05 eV on a centre and 1 point on a share nine times in ten, but another choice of orbitals often changes a share by 10 to 60% of itself, and typically moves a centre by 0.1 eV, or by 0.3 for an early metal's d and 0.7 for a metal's p."}, "notes": ["Our DFT code projects the states on free atoms' orbitals, made orthogonal by Löwdin's method, and our own script averages over energy, so counts and shares are approximate.", "A shell's centre is the mean energy of the middle 80% of its filled states, over all its element's atoms, and its marks are the means around their 10% and 90% points. Its count includes its share of the bonds, so a formally empty shell has one too.", "In our tests against measurement (in arXiv:1505.05245 and arXiv:2007.11150), r²SCAN put the d states of Zn and Cd 1.6 to 3.2 eV too high.", "Energies are from the Fermi level, and states are counted down to −12 eV, or −17 for Zn 3d. A shell may have gaps between its marks, so its centre is a mean and needn't be a level. Weight in a distant band can pull a mark far out, and the centre too.", "Densities of states are of both spins, and are converged to about 5%, except beside narrow peaks and in dips. Those at the Fermi level are averaged over about 0.1 eV, so beside a steep edge they take in its tail.", "The rest of the states lies in shells that aren't named, such as most elements' outer s, or in no orbital, as between the atoms. Most metals' empty p shells aren't projected on, so their neighbours' counts and shares take in part of that weight.", "These states are calculated without spin–orbit coupling, which would split Au 5d."], "values": {"filled_shells": {"Pd 4d": {"electrons_per_atom": 9.5, "centre_eV": -2.13, "lower_mark_eV": -4.8, "upper_mark_eV": -0.6}, "Au 5d": {"electrons_per_atom": 9.7, "centre_eV": -3.95, "lower_mark_eV": -5.5, "upper_mark_eV": -1.3}, "Zn 3d": {"electrons_per_atom": 10.0, "centre_eV": -6.9, "lower_mark_eV": -7.1, "upper_mark_eV": -6.2}}, "states_at_the_fermi_level_per_eV_per_atom": 0.51, "mean_states_per_eV_per_atom_in_ranges_from_the_fermi_level": {"−1.5 to 0 eV": 1.61, "−0.3 to 0 eV": 1.02, "0 to 0.3 eV": 0.27, "0 to 1.5 eV": 0.24}, "shares_at_the_fermi_level_percent": {"Pd 4d": 59, "Au 5d": 14, "the rest": 27}, "states_at_the_fermi_level_per_eV_per_atom_of_its_element": {"Pd 4d": 0.6, "Au 5d": 0.18, "Zn 3d": 0.01}}, "structure": {"cell": {"a": 4.096, "c": 14.978}, "sites": [["Pd", "8g", 0, 0.5, 0.1198], ["Au", "2a", 0, 0, 0], ["Au", "4e", 0, 0, 0.2499], ["Zn", "2b", 0, 0, 0.5]], "relaxed_in": "r²SCAN", "starting_structure": "a calculated one from the Alexandria database"}, "ground_state": {"method": "r²SCAN", "program": "our DFT code", "energy_above_hull_meV_per_atom": 24, "magnetic_order": "none"}, "notes_on_the_results": {"notes": ["Within 1.5 eV of the Fermi level the density of states, per eV and atom and averaged over about 0.1 eV, is highest (2.45) at −1.35 eV. It stays above half of that from −2.88 to −0.23 eV, which reaches beyond those 1.5 eV. Within 1.5 eV of the Fermi level it is lowest (0.16) at +0.35 eV."]}, "run_times": {"this_property": ["Our DFT code, r²SCAN single point with density of states (8 atoms, 9×9×9 k-mesh, 17×17×17 k-mesh for the density of states): 23 s on 16 vCPUs (AMD EPYC)."]}}